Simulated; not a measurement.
{"formula": "LaH3", "space_group": "Fm-3m", "property": "infrared spectrum", "method": {"name": "r²SCAN, from the harmonic vibrations at Γ and the Born charges", "program": "dft", "known_error": "In our tests of r²SCAN on 200 measured infrared and Raman lines of 41 crystals, half of the frequencies were within 1.6% and nine in ten within 7%, soft ones worst, but no intensity was compared with a measurement."}, "notes": ["By symmetry, the optical modes are T2g, seen in Raman spectra alone; and 2T1u, seen in infrared spectra alone.", "Only a few kinds of bond are examined in naming a mode's motion, so it may also stretch others.", "The lines are at their harmonic, transverse frequencies. Stability away from Γ wasn't calculated. Intensities are areas, averaged over directions and for a mole of the formula as it's written. A relative one has the largest as 100, and is null where symmetry forbids the line. Only the main shares of the kinetic energy are given."], "caution": "Some of these results are doubtful; see the notes after them.", "values": {"infrared_active_lines": 2, "strongest_line_cm-1": null}, "structure": {"cell": {"a": 5.572}, "sites": [["La", "4a", 0, 0, 0], ["H", "4b", 0.5, 0.5, 0.5], ["H", "8c", 0.25, 0.25, 0.25]], "relaxed_in": "r²SCAN", "starting_structure": "a calculated one from the Materials Project"}, "ground_state": {"method": "r²SCAN", "program": "dft", "energy_above_hull_meV_per_atom": 0, "magnetic_order": "none"}, "notes_on_the_results": {"notes": ["In r²SCAN the least direct gap is only 0.28 eV, under our limit of 0.3 eV, below which the response to a field may not be converged. So the spectrum's numbers are only as calculated, and none but the number of lines counts as a value.", "The Born charges, as means over directions and each element's atoms, are 4.42 for La and −1.47 for H. A flat surface's strongest phonon polariton, at which the permittivity is −1, lies at 1080 cm⁻¹, and most of its motion is that of lines of higher frequency than the one at 270 cm⁻¹.", "The highest longitudinal wave lies at 1100 cm⁻¹.", "The remaining notes are on the crystal's structure and ground state.", "In r²SCAN, a gap as narrow as this crystal's is often half the real one, or less."]}, "run_times": {"this_property": ["r²SCAN DFPT Γ-point phonons, permittivity and Born charges with their ground state (4 atoms, 1,024 k-points, further k-points of its own for the field's response): 17 s on 4 vCPUs (Intel Xeon).", "r²SCAN DFPT Γ-point phonons with their ground state (4 atoms, 15×15×15 k-mesh): 9 s on 16 vCPUs (Intel Xeon).", "Together these used 3.5 vCPU-minutes."]}}